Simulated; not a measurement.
{"material": "amorphous SiO₂/largely crystalline HfO₂ with an oxide layer of 50% Be and 50% V", "family": "dipole layers between amorphous silica and largely crystalline hafnia", "design": {"dopant": "V", "codopant": "Be", "share": 50}, "added_cations_1e14_per_cm2": {"Be": 3.63, "V": 3.63}, "method": "Learned potentials made this structure. NEP89 quenched the two films, and PET-MAD relaxed them, and then, with every mass set to 25 u, melted the middle of the stack at 5000 K, held it at 3200 K for 4.5 ps, cooled it to 1400 K in 9 ps and then to 100 K, and relaxed it. r²SCAN at 500 eV (PAW, Γ point, dipole correction) then relaxed it for up to 12 steps, towards 0.12 eV/Å. Atoms tagged 0 stayed where the potentials put them, and those tagged 2 moved as one body. The undoped stacks' and crystalline oxides' values were calculated beforehand in the DFT code, with the same PAW files. A threshold shift is the vacuum step of a blank, which is the same stack with a layer of HfO₂, less this stack's.", "check_against_measurements": "This method missed its check: for six elements, differences between mean shifts were 0.32 V off, where 0.25 was allowed and predicting no change gives 0.44. That supports a large change's direction, and not its size. The other quantities are unchecked. No measured shift was compared for Be. No measured shift was compared for V.", "limits": "There is no silicon channel, gate metal or fixed charge, and the layer was put at the interface by hand. The potentials have no explicit long-range electrostatics. PET-MAD's energies favour large dipoles more than r²SCAN's do, so it probably exaggerates differences between layers. The slab's free faces can set its gap. The melt's height is fixed by an assumed volume for each oxide, which the added thickness mostly repeats.", "note": "This is one small glass. Its step scatters from glass to glass by 0.6 to 1.2 V, depending on the layer, so only the mean of many is a prediction. A state's shares are as the DFT code divides it among the atoms, and another division would give other shares.", "zero_of_the_shifts": "The blank only adds HfO₂ to HfO₂, which should shift nothing, yet its vacuum step lies 0.26 ± 0.05 V from that of the stack with no layer, for an unknown cause. So the zero of these shifts is unsure by about that much, and those from the blank were mostly more negative than the measured ones.", "threshold_shift_of_all_cells_V": {"mean": 0.004, "standard_error": 0.084, "cells": 123, "mean_from_the_stack_with_no_layer": 0.261}, "r2SCAN": {"vacuum_step_hafnia_less_silica_eV": -0.211, "slab_gap_eV": 1.456, "highest_filled_state_shares": {"O": 0.94, "Si": 0.0, "Hf": 0.05, "V": 0.0, "Be": 0.01}, "lowest_empty_state_shares": {"O": 0.29, "Si": 0.02, "Hf": 0.01, "V": 0.69, "Be": 0.0}, "threshold_shift_V": -1.717, "largest_force_left_eV_per_angstrom": 0.075, "dopants": {"Be": {"effective_coordination_number": 3.29, "oxygen_bond_angstrom": 1.571, "share_of_its_oxygens_on_Si": 0.43, "share_of_its_oxygens_on_Hf": 0.43}, "V": {"effective_coordination_number": 3.58, "oxygen_bond_angstrom": 1.7, "share_of_its_oxygens_on_Si": 0.33, "share_of_its_oxygens_on_Hf": 0.53}}, "Si_O_Si_bridges": 42, "oxygens_on_one_Si": 12, "O_O_bonds": 0}, "structure_from_the_learned_potentials": {"cell_angstrom": [10.5, 10.5, 29.0], "elements": "O O O O Si O O Si Si Si O O Si O O O O Si Si O O O O O Si Si O Si O O O O O Si Si Si O Si Si Si Si O O O O O O Si O O O O O O O O O O Si Si Si O O Si O O Si O O O Si O O O O O Hf O O Hf O O O O Hf O O O O O O O Hf O Hf O Hf O O Hf O O Hf Hf Hf Hf O Hf Hf O O Hf O O Hf O O O O O O Hf Hf O Hf O O O O O Hf Hf Hf O O Hf O Hf O O Hf O O O O O O V O V V O Be O O O V O O Be O O O Be Be O", "tags": "1011010000011000100100010110010101111111100011011001010111101110100100012111122221221221111122111222111211122112121221212111211212122222122112221111111111111111111111", "positions_angstrom": [[2.204, 6.909, 10.325], [8.428, 9.501, 7.492], [1.177, 2.635, 9.722], [2.455, 2.559, 15.378], [6.46, 1.243, 6.016], [0.732, 8.35, 19.563], [7.334, 5.438, 5.732], [0.918, 10.482, 6.53], [5.293, 10.36, 8.26], [8.407, 6.592, 6.191], [3.147, 2.494, 6.099], [0.964, 6.644, 12.622], [6.366, 8.102, 12.77], [2.041, 4.934, 6.069], [6.105, 4.55, 7.982], [6.341, 0.931, 7.608], [5.305, 10.342, 9.869], [0.314, 2.493, 8.342], [7.405, 8.448, 8.188], [9.882, 10.415, 9.691], [0.814, 1.424, 7.252], [8.409, 8.034, 5.36], [5.873, 8.886, 7.799], [4.625, 5.416, 10.016], [0.693, 5.272, 6.936], [6.72, 9.944, 10.565], [3.386, 6.001, 12.476], [3.574, 0.929, 6.144], [9.287, 2.164, 8.735], [5.347, 2.949, 10.091], [3.861, 0.274, 7.619], [1.676, 5.21, 14.756], [2.281, 0.068, 5.632], [0.537, 9.374, 9.309], [2.995, 5.824, 14.142], [0.015, 5.434, 12.191], [5.285, 8.463, 13.964], [0.776, 6.592, 9.678], [9.053, 1.214, 10.001], [8.332, 6.381, 14.184], [1.636, 10.346, 11.915], [7.872, 6.982, 7.683], [10.147, 10.115, 5.581], [5.003, 0.852, 5.346], [6.528, 9.564, 12.094], [10.39, 7.95, 9.605], [0.218, 3.897, 7.601], [6.026, 3.083, 11.619], [1.69, 9.808, 10.388], [9.927, 5.966, 6.166], [1.153, 6.205, 8.164], [5.613, 7.09, 11.757], [7.592, 0.254, 5.355], [8.599, 2.418, 18.027], [3.555, 4.084, 8.109], [4.281, 1.037, 17.265], [2.873, 7.449, 14.541], [5.374, 4.411, 12.275], [0.852, 2.591, 11.313], [6.264, 4.364, 6.35], [4.788, 5.722, 11.582], [7.591, 0.81, 10.474], [10.322, 5.566, 10.545], [4.898, 4.13, 9.023], [7.612, 3.263, 11.597], [6.743, 2.852, 5.901], [3.355, 4.049, 6.484], [1.821, 1.472, 11.959], [0.94, 9.397, 7.734], [4.732, 4.597, 5.795], [8.635, 9.6, 5.883], [7.447, 8.714, 9.792], [4.538, 9.511, 21.839], [8.493, 1.626, 13.677], [8.41, 3.948, 19.958], [0.45, 4.312, 19.588], [5.82, 5.006, 16.025], [7.306, 0.765, 23.599], [2.009, 9.509, 21.633], [0.766, 2.511, 23.221], [7.306, 7.767, 23.61], [2.189, 2.461, 17.912], [7.306, 4.26, 23.605], [4.863, 4.265, 23.647], [5.584, 9.854, 17.181], [4.863, 7.759, 23.65], [4.542, 2.513, 21.834], [3.244, 3.819, 19.961], [9.274, 8.967, 17.329], [7.568, 5.316, 17.354], [8.863, 9.668, 14.752], [8.412, 8.485, 19.771], [6.011, 2.512, 23.228], [9.785, 9.511, 21.842], [2.207, 4.211, 16.421], [6.173, 2.513, 19.13], [4.238, 2.594, 18.682], [4.864, 0.764, 23.65], [7.258, 6.02, 21.65], [6.01, 9.511, 23.231], [9.772, 1.962, 11.344], [3.104, 7.646, 20.007], [2.38, 0.95, 16.447], [0.761, 6.012, 23.224], [1.382, 2.568, 19.748], [9.927, 9.732, 18.976], [3.292, 0.898, 19.947], [3.423, 7.762, 22.119], [6.006, 6.012, 23.231], [2.369, 5.927, 18.038], [0.278, 4.122, 16.825], [8.67, 7.763, 22.132], [0.214, 10.086, 12.695], [7.256, 9.513, 21.646], [4.289, 6.927, 18.386], [4.54, 6.014, 21.831], [10.119, 4.265, 23.652], [9.245, 5.413, 13.182], [2.06, 7.765, 23.597], [0.475, 0.681, 15.2], [9.786, 6.015, 21.838], [1.154, 6.304, 19.545], [7.841, 7.316, 18.088], [0.516, 0.796, 19.782], [3.426, 4.263, 22.116], [8.987, 7.112, 15.448], [3.96, 8.892, 17.983], [2.013, 2.514, 21.633], [4.972, 6.674, 16.586], [2.06, 4.259, 23.59], [2.466, 9.586, 19.389], [3.428, 0.762, 22.116], [8.674, 4.264, 22.131], [10.12, 0.763, 23.65], [9.789, 2.515, 21.838], [0.765, 9.509, 23.223], [7.014, 8.52, 16.605], [8.677, 0.763, 22.128], [2.06, 0.76, 23.587], [9.731, 6.364, 18.634], [9.327, 4.475, 18.051], [2.01, 6.018, 21.637], [10.117, 7.76, 23.654], [7.262, 2.518, 21.644], [1.456, 10.152, 17.747], [6.41, 2.976, 15.23], [7.794, 7.589, 13.185], [9.831, 0.287, 14.096], [0.733, 3.907, 12.208], [7.8, 2.362, 19.505], [6.643, 1.677, 14.284], [7.023, 5.538, 14.555], [7.319, 9.701, 20.026], [4.378, 4.032, 17.313], [3.447, 9.969, 15.345], [6.118, 7.063, 19.051], [3.624, 8.9, 14.106], [6.24, 0.385, 15.227], [4.179, 4.986, 14.775], [8.592, 8.578, 15.94], [6.365, 10.09, 18.866], [2.861, 9.569, 12.672], [8.377, 0.65, 20.012], [2.178, 6.759, 11.776], [8.607, 2.482, 12.353], [5.751, 1.864, 12.723]]}, "structure_after_r2SCAN": {"cell_angstrom": [10.5, 10.5, 29.0], "elements": "O O O O Si O O Si Si Si O O Si O O O O Si Si O O O O O Si Si O Si O O O O O Si Si Si O Si Si Si Si O O O O O O Si O O O O O O O O O O Si Si Si O O Si O O Si O O O Si O O O O O Hf O O Hf O O O O Hf O O O O O O O Hf O Hf O Hf O O Hf O O Hf Hf Hf Hf O Hf Hf O O Hf O O Hf O O O O O O Hf Hf O Hf O O O O O Hf Hf Hf O O Hf O Hf O O Hf O O O O O O V O V V O Be O O O V O O Be O O O Be Be O", "tags": "1011010000011000100100010110010101111111100011011001010111101110100100012111122221221221111122111222111211122112121221212111211212122222122112221111111111111111111111", "positions_angstrom": [[2.242, 6.886, 10.329], [8.428, 9.501, 7.492], [1.22, 2.583, 9.694], [2.607, 2.379, 15.314], [6.46, 1.243, 6.016], [0.856, 8.112, 19.475], [7.334, 5.438, 5.732], [0.918, 10.482, 6.53], [5.293, 10.36, 8.26], [8.407, 6.592, 6.191], [3.147, 2.494, 6.099], [1.054, 6.543, 12.628], [6.488, 8.005, 12.722], [2.041, 4.934, 6.069], [6.105, 4.55, 7.982], [6.341, 0.931, 7.608], [5.338, 10.333, 9.873], [0.314, 2.493, 8.342], [7.405, 8.448, 8.188], [9.941, 10.412, 9.678], [0.814, 1.424, 7.252], [8.409, 8.034, 5.36], [5.873, 8.886, 7.799], [4.616, 5.401, 10.008], [0.693, 5.272, 6.936], [6.75, 9.919, 10.57], [3.491, 5.971, 12.461], [3.574, 0.929, 6.144], [9.287, 2.164, 8.735], [5.377, 2.934, 10.061], [3.861, 0.274, 7.619], [1.804, 5.047, 14.703], [2.281, 0.068, 5.632], [0.568, 9.344, 9.31], [3.12, 5.698, 14.125], [0.122, 5.333, 12.177], [5.387, 8.28, 13.916], [0.814, 6.572, 9.69], [9.094, 1.195, 9.999], [8.43, 6.252, 14.118], [1.722, 10.242, 11.886], [7.872, 6.982, 7.683], [10.147, 10.115, 5.581], [5.003, 0.852, 5.346], [6.61, 9.495, 12.095], [10.417, 7.926, 9.628], [0.218, 3.897, 7.601], [6.091, 3.024, 11.581], [1.764, 9.742, 10.347], [9.927, 5.966, 6.166], [1.153, 6.205, 8.164], [5.741, 7.026, 11.673], [7.592, 0.254, 5.355], [8.784, 2.181, 17.99], [3.555, 4.084, 8.109], [4.427, 0.837, 17.202], [2.977, 7.315, 14.569], [5.468, 4.365, 12.23], [0.94, 2.501, 11.291], [6.264, 4.364, 6.35], [4.879, 5.68, 11.562], [7.642, 0.767, 10.472], [10.401, 5.505, 10.54], [4.898, 4.13, 9.023], [7.679, 3.19, 11.564], [6.743, 2.852, 5.901], [3.355, 4.049, 6.484], [1.908, 1.37, 11.914], [0.94, 9.397, 7.734], [4.732, 4.597, 5.795], [8.635, 9.6, 5.883], [7.469, 8.692, 9.785], [4.651, 9.275, 21.77], [8.568, 1.506, 13.623], [8.509, 3.735, 19.892], [0.569, 4.068, 19.502], [5.951, 4.853, 15.98], [7.42, 0.528, 23.53], [2.122, 9.273, 21.564], [0.88, 2.275, 23.153], [7.42, 7.531, 23.542], [2.336, 2.27, 17.845], [7.42, 4.024, 23.536], [4.977, 4.029, 23.579], [5.693, 9.634, 17.142], [4.977, 7.523, 23.581], [4.656, 2.277, 21.765], [3.368, 3.594, 19.896], [9.407, 8.763, 17.279], [7.699, 5.105, 17.265], [8.983, 9.529, 14.723], [8.535, 8.244, 19.713], [6.125, 2.276, 23.159], [9.899, 9.274, 21.773], [2.322, 4.018, 16.37], [6.326, 2.258, 19.036], [4.383, 2.395, 18.621], [4.978, 0.528, 23.581], [7.371, 5.784, 21.581], [6.124, 9.275, 23.162], [9.846, 1.917, 11.338], [3.218, 7.414, 19.94], [2.522, 0.774, 16.402], [0.875, 5.776, 23.155], [1.512, 2.324, 19.686], [10.044, 9.506, 18.935], [3.407, 0.688, 19.864], [3.537, 7.525, 22.05], [6.12, 5.776, 23.162], [2.485, 5.692, 17.978], [0.393, 3.89, 16.744], [8.784, 7.527, 22.064], [0.295, 9.976, 12.642], [7.37, 9.277, 21.577], [4.41, 6.695, 18.349], [4.654, 5.777, 21.762], [10.232, 4.029, 23.584], [9.338, 5.26, 13.138], [2.173, 7.529, 23.528], [0.568, 0.587, 15.132], [9.9, 5.779, 21.769], [1.271, 6.071, 19.49], [7.968, 7.105, 18.022], [0.685, 0.529, 19.719], [3.54, 4.027, 22.047], [9.112, 6.962, 15.374], [4.089, 8.666, 17.935], [2.127, 2.278, 21.564], [5.094, 6.51, 16.537], [2.174, 4.022, 23.521], [2.579, 9.369, 19.32], [3.542, 0.526, 22.048], [8.788, 4.028, 22.062], [10.233, 0.527, 23.582], [9.903, 2.279, 21.77], [0.879, 9.273, 23.154], [7.147, 8.341, 16.529], [8.79, 0.527, 22.059], [2.173, 0.523, 23.518], [9.841, 6.131, 18.57], [9.451, 4.248, 17.984], [2.124, 5.782, 21.568], [10.231, 7.524, 23.586], [7.376, 2.281, 21.575], [1.609, 9.944, 17.656], [6.54, 2.826, 15.18], [7.92, 7.474, 13.108], [9.916, 0.169, 14.054], [0.875, 3.829, 12.167], [7.941, 2.134, 19.454], [6.726, 1.539, 14.209], [7.113, 5.425, 14.48], [7.438, 9.45, 19.974], [4.528, 3.849, 17.262], [3.599, 9.803, 15.296], [6.247, 6.826, 18.983], [3.731, 8.738, 14.06], [6.331, 0.234, 15.126], [4.32, 4.853, 14.703], [8.716, 8.407, 15.898], [6.478, 9.836, 18.825], [2.929, 9.428, 12.645], [8.507, 0.416, 19.942], [2.258, 6.703, 11.777], [8.676, 2.427, 12.346], [5.809, 1.788, 12.659]]}, "run_times": ["melt and quench of 2 cells with the learned potential PET-MAD, 64 runs (166 atoms): 1,975 to 5,824 s each on 4 vCPUs (AMD EPYC, Intel Xeon).", "r²SCAN relaxation, 127 runs (166 atoms): 112 to 1,187 s each on 16 vCPUs (AMD EPYC, Intel Xeon).", "HSE06 single point, 4 runs (166 atoms): 580 to 856 s each on 16 vCPUs (AMD EPYC, Intel Xeon)."]}